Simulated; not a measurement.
{"formula": "Zr2PdGa3", "space_group": "Cm", "property": "electric field gradients and quadrupole couplings", "method": {"name": "r²SCAN", "program": "our DFT code", "known_error": "In our tests on 74 crystals, 83 quadrupole couplings of various elements lay typically 10% from the measured ones, and within 25% four times in five, though small ones can be far off."}, "notes": ["The gradients are for atoms at rest. Vzz is the tensor's principal value of largest size. A coupling is the size of eQVzz/h, for the isotope's tabulated quadrupole moment Q (Stone, IAEA, INDC(NDS)-0833, 2021). A site's number counts its element's sites in the structure's order.", "The gradient at Pd is what is left of large parts that cancel. In our repeats of gradients over 0.3 × 10²¹ V/m² that passed our other checks, our DFT code's and VASP's sizes differed by over a quarter at 3 of 36 sites of Pd and 12 of 55 of Pt."], "caution": "Some of these results are doubtful; see the notes after them.", "values": {"sites": {"Zr1": {"Vzz_1e21_V_per_m2": -6.49, "asymmetry": 0.38, "isotope": "91Zr", "quadrupole_coupling_size_MHz": 27.6, "highest_NQR_line_MHz": 8.07}, "Zr2": {"Vzz_1e21_V_per_m2": -6.78, "asymmetry": 0.36, "isotope": "91Zr", "quadrupole_coupling_size_MHz": 28.9, "highest_NQR_line_MHz": 8.45}, "Pd": {"Vzz_1e21_V_per_m2": 3.02, "asymmetry": 0.39, "isotope": "105Pd", "quadrupole_coupling_size_MHz": 48.1, "highest_NQR_line_MHz": 14.0}, "Ga1": {"Vzz_1e21_V_per_m2": -3.48, "asymmetry": 0.31, "Vzz_axis": "at 66° to its shortest bond (to Ga)", "isotope": "69Ga", "quadrupole_coupling_size_MHz": 14.4, "highest_NQR_line_MHz": 7.32}, "Ga2": {"Vzz_1e21_V_per_m2": -3.91, "asymmetry": 0.81, "Vzz_axis": "at 33° to its shortest bond (to Pd)", "isotope": "69Ga", "quadrupole_coupling_size_MHz": 16.2, "highest_NQR_line_MHz": 8.93}, "Ga3": {"Vzz_1e21_V_per_m2": 8.0, "asymmetry": 0.88, "Vzz_axis": "at 75° to its shortest bond (to Pd)", "isotope": "69Ga", "quadrupole_coupling_size_MHz": 33.1, "highest_NQR_line_MHz": 18.5}}}, "structure": {"cell": {"a": 10.007, "b": 4.222, "c": 6.599, "beta": 131.24}, "sites": [["Zr", "2a", 0, 0, 0], ["Zr", "2a", 0.0833, 0, 0.5842], ["Pd", "2a", 0.3725, 0, 0.1883], ["Ga", "2a", 0.377, 0, 0.5903], ["Ga", "2a", 0.6939, 0, 0.4154], ["Ga", "2a", 0.7047, 0, 0.9959]], "relaxed_in": "r²SCAN", "starting_structure": "a calculated one from the Alexandria database"}, "ground_state": {"method": "r²SCAN", "program": "our DFT code", "energy_above_hull_meV_per_atom": 14, "magnetic_order": "none"}, "notes_on_the_results": {"notes": ["By Löwdin's projections, Ga1's p orbital along the axis of Vzz holds 0.91 electrons, and the two across it 0.78 each on average; Ga2's p orbital along the axis of Vzz holds 0.87 electrons, and the two across it 0.77 each on average; Ga3's p orbital along the axis of Vzz holds 0.71 electrons, and the two across it 0.89 each on average. These counts move charge from anions to cations, so they compare only between sites with like neighbours, and to about 0.03 electron. In our tests an imbalance of under 0.2 electron followed the gradient poorly.", "At Zr1, Zr2 and Pd, a coarser mesh of k-points may change the gradient by up to a quarter, or by 0.04 × 10²¹ V/m² where it is small.", "Where the asymmetry is near 1, Vzz's sign and axis say little."]}, "run_times": {"this_property": ["Our DFT code, r²SCAN single point with electric field gradients, 2 runs (6 atoms): 24 s (1,792 k-points) and 46 s (4,224 k-points) on 16 vCPUs (AMD EPYC).", "Our DFT code, r²SCAN single point (6 atoms, 900 k-points): 57 s on 4 vCPUs (AMD EPYC).", "Together these used 22 vCPU-minutes."]}}